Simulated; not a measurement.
{"formula": "CaMn2As2", "space_group": "P-3m1", "property": "vacancy", "of": {"defect": "Ca vacancy", "charge": 0}, "method": {"name": "r²SCAN supercell, relaxed in a fixed cell", "program": "dft", "known_error": "In 25 pure metals the vacancy's energy was 0.3 eV from the measured one on average and up to 1.1 eV off, and five vacancies other than O's in compounds with a gap were 0.2 to 1.1 eV too low; no alloy or metallic compound was checked, and of magnetic compounds only two oxides, whose O vacancies were 0.3 and 0.9 eV too high."}, "notes": ["It is in an antiferromagnetic supercell of 60 atoms that repeats every 11.0 Å.", "In the compound the chemical potential of Ca is at most its element's, and wherever it is lower, the vacancy costs less by as much.", "This functional tends to spread holes that may really be localised, with a distortion and a deep level, and no starting structure was made to localise a single one.", "Only the neutral defect was calculated, though in a crystal with a gap a charged one may cost less.", "The remaining notes are on the crystal's structure and ground state.", "A non-collinear magnetic order, of which none was calculated, may be lower.", "r²SCAN can choose the wrong magnetic order, or give one to a crystal that really has none."], "caution": "Some of these results are doubtful; see the notes after them.", "structure": {"cell": {"a": 4.225, "c": 6.968}, "sites": [["Ca", "1a", 0, 0, 0], ["Mn", "2d", "1/3", "2/3", 0.3797], ["As", "2d", "1/3", "2/3", 0.7414]], "relaxed_in": "r²SCAN", "starting_structure": "a calculated one from the Materials Project"}, "values": {"formation_energy_with_its_atom_put_in_its_element_eV": 3.47, "the_same_with_no_atom_moved_eV": 3.62, "element_as": "fcc Ca (space group Fm-3m)", "change_of_net_moment_muB": 0.0}, "ground_state": {"method": "r²SCAN", "program": "dft", "energy_above_hull_meV_per_atom": 0, "magnetic_order": "antiferromagnetic"}, "notes_on_the_results": {"notes": ["Relaxing moves the nearest atoms: 6 As by 0.04 Å outwards; 6 Mn by 0.06 Å inwards.", "The crystal's gap in r²SCAN is 0.39 eV, and the vacancy leaves 2.0 holes in the valence band or near it. Electrons or holes crowd the band of so small a cell, and an estimate of that, 0.31 eV, has been taken off the energy. Even so, the vacancy's energy can lie 0.5 eV from a lone one's.", "A learned potential (PET-OMat) gave DFT its first guess, and found no other low minimum by pushing the atoms around this vacancy. Two further starting structures for DFT had a new bond between two of the vacancy's anions. Those gave no clearly lower form.", "The remaining notes are on the crystal's structure and ground state.", "Learned potentials relaxed some other structures of this formula and put them higher, and DFT didn't calculate them, so one may still be lower.", "In rougher runs, whose k-points may differ, another magnetic order lies only 0.3 meV per Mn above the one that is given, and has a gap in r²SCAN that is about 0.6 eV wider.", "Without a U, the gap in r²SCAN of a compound with moments on an open d shell can be several times too narrow."]}, "run_times": {"this_property": ["The learned potential PET-OMat, relaxations of a supercell with a vacancy (59 atoms, 1 defect position): 45 s on 16 vCPUs (AMD EPYC).", "r²SCAN relaxation in a fixed cell, 4 runs (3×3×3 k-mesh, spin-polarised): from 75 s (60 atoms, 4 steps) to 4.2 min (59 atoms, 8 steps) on 16 vCPUs (AMD EPYC), summing to 11 min.", "r²SCAN single point, 5 runs (59 atoms, spin-polarised): from 49 s to 2.1 min (both of those: 3×3×3 k-mesh) on 16 vCPUs (AMD EPYC), summing to 6.9 min.", "r²SCAN single point, 2 runs (5 atoms, spin-polarised): 19 s (324 k-points) and 22 s (384 k-points) on 4 vCPUs (AMD EPYC).", "Together these used 5.0 vCPU-hours.", "Its runs, timed or not, include those on the perfect crystal, but not any shared ones behind its element's energy."]}}